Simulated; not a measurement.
{"formula": "Sc5Fe2Au", "space_group": "I4/mcm", "property": "magnetic ground state among collinear orders", "method": {"name": "r²SCAN", "program": "dft", "known_error": "On metals of V to Ni other than oxides and halides in our tests, it told rightly whether a magnet has a net moment or is an antiferromagnet in 82 of 96, made strong magnets' net moments 14% too large on average, and gave moments to 13 of 22 that have no magnetic order. Its competing phases and elements may have used any of our builds. Put on one zero, their energies agreed within 0.13 meV per atom in nine of ten, but about one magnetic run in fifty ended in another state."}, "notes": ["The moments are spins alone, and a site's is that within a sphere whose radius is about 0.4 of its atom's shortest bond.", "A label such as Sc1 counts that element's sites, in the structure's order.", "The values with spin–orbit coupling rest on a further run, with no atom moved and the spins started along c. All the others leave it out.", "Moments that are too large can reverse the polarisation's sign, as they do in iron.", "r²SCAN puts the magnetic metals Cr, Fe and Co too low in energy beside many of their compounds, so one that has been made can seem unstable, most of all where that element is among its competing phases.", "In our tests r²SCAN made most magnetic metals' net moments too large, a few by over half. A weak moment can be several times too large, and even a large one may not be real."], "caution": "Some of these results are doubtful; see the notes after them.", "structure": {"cell": {"a": 6.868, "c": 13.468}, "sites": [["Sc", "4c", 0, 0, 0], ["Sc", "16l", 0.1743, 0.6743, 0.1427], ["Fe", "8h", 0.3847, 0.8847, 0], ["Au", "4a", 0, 0, 0.25]], "relaxed_in": "r²SCAN", "starting_structure": "a guess, made by putting other elements into a known structure and scaling its cell"}, "values": {"magnetic_order": "ferromagnetic", "kind_of_order_is_decided_in_this_method": true, "net_moment_μB_per_formula_unit": 1.61, "magnetisation_T": 0.12, "site_moments_μB": {"Sc1": -0.33, "Sc2": -0.3, "Fe": 2.23}, "spin_polarisation_at_fermi_level_percent": -13, "with_spin_orbit": {"sizes_of_spin_moments_μB": {"Sc": 0.31, "Fe": 2.22}, "net_spin_moment_μB_per_formula_unit": 1.55}, "without_it_on_the_same_k_points": {"sizes_of_spin_moments_μB": {"Sc": 0.31, "Fe": 2.23}, "net_spin_moment_μB_per_formula_unit": 1.58}, "list_of_orders": [{"order": "parallel spins", "energy_meV_per_magnetic_atom": 0}, {"order": "spins opposed in none of the Fe–Fe pairs at 2.24 Å, none at 3.90 Å and all at 6.92 Å", "energy_meV_per_magnetic_atom": 13.0}, {"order": "spins opposed in none of the Fe–Fe pairs at 2.24 Å, half at 3.90 Å and none at 6.92 Å", "energy_meV_per_magnetic_atom": 68}, {"order": "spins opposed in none of the Fe–Fe pairs at 2.24 Å, half at 3.90 Å and all at 6.92 Å", "energy_meV_per_magnetic_atom": 70}, {"order": "spins opposed in all of the Fe–Fe pairs at 2.24 Å, half at 3.90 Å and half at 6.92 Å", "energy_meV_per_magnetic_atom": 171}]}, "ground_state": {"method": "r²SCAN", "program": "dft", "energy_above_hull_meV_per_atom": 89}, "notes_on_the_results": {"notes": ["By their coarse meshes of k-points, the list's energies can be several meV off.", "The polarisation is averaged over about 0.1 eV, and is negative since it favours the minority spin.", "The opposed moments on Sc are too small to count in the order's name, and over 0.5 μB they would make it ferrimagnetic.", "This is the lowest state found from 18 collinear starts. The list's distances and energies, per Fe, are from rougher runs with fewer k-points, on the structure relaxed from parallel spins. With the full k-points, and relaxed only where that promised a gain, the best other state lies 13.3 meV per Fe higher. The list leaves out further states, from +133 up."]}}